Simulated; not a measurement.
{"material": "amorphous Si₂₉Sn₂₉In₂₆Zn₁₆ oxide", "family": "amorphous oxide semiconductors", "design": {"base": "In", "second": "Sn", "second_percent": 29, "third": "Zn", "third_percent": 16, "fourth": "Si", "fourth_percent": 29}, "nominal_atomic_percent": {"In": 9.59, "O": 63.1, "Si": 10.7, "Sn": 10.7, "Zn": 5.9}, "method": "One cell of this glass, which learned potentials quenched from the melt and DFT then relaxed. One cell's values scatter about the glass's. Springs kept the hot anions from pairing. So fast a quench leaves more disorder than a real glass has, and the composition may really crystallise or unmix. VASP then calculated the cells in r²SCAN+rVV10 at one k-point, without spin. A cell counts as relaxed if no force is over 0.15 eV/Å. A learned potential proposes how the ions follow a strain or a field, and directions in which it slides are pinned. That can leave one cell's modulus a fifth too high. The moduli are Voigt's averages, an upper bound. Neighbours are counted within 1.32 times the cation's usual distance to its three nearest anions, and their means are over the cations. The mean bond length averages each kind of bond's median. The formation energy is from the elements' crystals and molecules, whose runs had their own cutoff and k-meshes, with no correction. The electrons' responses are plain r²SCAN's. The spectrum is of independent electrons on a finer mesh, with the empty bands raised by HSE06's shift. Tauc's line is fitted where α is 30,000 to 200,000 per cm, and no gap is given where it ends well below the cells' lowest transitions. The index is at 633 nm, from ε∞ in a finite field, with that spectrum's dispersion.", "check_against_measurements": {"summary": "Against measurements on dense films and bulk glasses of oxides and oxynitrides, this method's mean error, and its root-mean-square error in a change, were: density 1% low and 5% (45 cases); Young's modulus 18% low and 21% (29 cases); index 1% high and 3% (34 cases); dielectric constant κ 3% low and 37% (76 cases); Tauc gap 13% low and 23% (31 cases, and 1 with no value). Over amorphous materials of all sorts, they were 1% high and 2% for 50 bond lengths, and 1% high and 13% for 53 coordination numbers. No formation energy or thermal conductivity was compared.", "properties": {"density": {"bar": "met", "least_change_taken_as_resolved": "12%"}, "Young's modulus": {"bar": "missed, with an error in a change of 21% (23% among films), against a bar of 11% and 64% for predicting no change", "least_change_taken_as_resolved": "26%"}, "refractive index": {"bar": "missed, with an error in a change of 4.1% among films, against a bar of 3.5% and 19% for predicting no change", "least_change_taken_as_resolved": "7%"}, "dielectric constant κ": {"bar": "missed, with an error in a change of 37% (45% among films), against a bar of 15% and 90% for predicting no change", "least_change_taken_as_resolved": "57%"}, "mean bond length": {"bar": "missed, with an error in a change of 2.7% among films, against a bar of 2% and 22% for predicting no change", "least_change_taken_as_resolved": "4%"}, "mean coordination number": {"bar": "missed, with an error in a change of 13% (15% among films), against a bar of 10% and 69% for predicting no change", "least_change_taken_as_resolved": "17%"}}}, "atoms_in_the_cell": {"In": 10, "O": 65, "Si": 11, "Sn": 11, "Zn": 6}, "density_g_per_cm3": 5.205, "youngs_modulus_gpa": 86.688, "mean_coordination": 4.763, "mean_bond_length_angstrom": 1.958, "formation_energy_ev_per_atom": -2.096, "bulk_modulus_gpa": 88.019, "shear_modulus_gpa": 32.446, "failures": [], "structure_from_the_learned_potential": {"cubic_cell_side_angstrom": 11.022, "positions_angstrom": {"In": [[5.505, 4.81, 2.623], [7.451, 8.131, 7.607], [5.774, 6.807, 0.081], [2.378, 3.117, 3.192], [2.594, 6.79, 2.087], [1.099, 2.429, 7.437], [3.343, 5.195, 5.448], [2.822, 10.824, 9.503], [8.705, 4.826, 8.058], [9.747, 2.635, 3.026]], "O": [[3.866, 11.007, 0.341], [6.207, 3.056, 4.633], [0.234, 3.401, 1.793], [1.524, 9.867, 8.256], [1.772, 6.81, 5.652], [2.669, 8.764, 1.014], [6.766, 5.079, 0.949], [3.362, 8.995, 5.321], [5.131, 8.827, 11.018], [10.564, 0.006, 4.476], [8.287, 10.747, 0.269], [9.828, 5.665, 6.399], [1.116, 0.19, 10.738], [1.445, 5.793, 0.591], [8.234, 1.466, 5.611], [4.63, 9.697, 2.529], [1.685, 8.146, 3.399], [4.742, 0.851, 4.208], [0.838, 9.253, 5.721], [6.339, 1.532, 0.881], [6.707, 9.572, 8.801], [8.538, 3.221, 1.308], [7.684, 6.459, 3.541], [10.186, 3.233, 7.87], [2.853, 5.692, 9.36], [5.504, 6.179, 9.212], [2.709, 1.833, 8.632], [6.281, 8.459, 4.237], [10.588, 0.637, 7.553], [2.073, 0.082, 3.617], [1.722, 0.94, 6.042], [4.425, 3.915, 8.151], [1.261, 3.559, 10.034], [3.964, 3.233, 10.576], [4.503, 6.334, 1.609], [7.67, 1.129, 8.799], [6.271, 10.174, 6.056], [4.1, 10.265, 7.965], [5.254, 1.699, 6.678], [7.484, 7.903, 0.732], [4.067, 6.224, 7.028], [0.206, 5.692, 9.298], [4.461, 3.11, 2.478], [3.594, 3.101, 5.057], [2.491, 5.167, 3.476], [0.006, 7.675, 7.947], [10.813, 10.491, 1.909], [5.263, 5.89, 4.388], [1.672, 4.369, 6.803], [7.122, 6.767, 6.128], [9.823, 9.394, 9.289], [2.42, 1.921, 1.476], [10.238, 6.409, 3.011], [8.08, 3.824, 9.94], [5.137, 1.405, 9.321], [10.282, 8.261, 0.568], [8.906, 9.251, 3.33], [8.775, 0.876, 2.812], [8.955, 9.241, 6.592], [9.306, 5.722, 0.473], [0.613, 2.312, 4.153], [8.415, 6.719, 8.908], [10.005, 1.512, 10.713], [7.65, 3.523, 6.891], [8.701, 3.801, 4.385]], "Si": [[4.249, 5.525, 8.446], [9.73, 10.661, 3.126], [1.551, 5.14, 10.126], [1.01, 0.757, 4.586], [1.882, 8.296, 4.993], [4.91, 2.133, 5.179], [4.122, 9.525, 1.037], [8.186, 4.521, 0.4], [7.657, 2.988, 5.352], [4.105, 2.627, 9.071], [6.516, 6.908, 4.642]], "Sn": [[4.433, 1.887, 0.914], [10.763, 9.638, 7.403], [0.615, 6.001, 7.097], [8.963, 1.724, 7.463], [8.87, 7.535, 2.059], [4.915, 9.936, 4.468], [0.833, 2.139, 0.296], [10.083, 7.378, 9.786], [7.95, 1.708, 10.838], [10.248, 10.42, 10.953], [5.854, 0.168, 7.857]], "Zn": [[6.95, 9.546, 10.731], [7.901, 9.641, 5.061], [10.901, 5.274, 1.626], [9.283, 5.716, 4.584], [2.649, 10.337, 6.719], [1.633, 9.845, 2.29]]}}, "structure_relaxed_by_dft": {"cubic_cell_side_angstrom": 11.02, "positions_angstrom": {"In": [[5.528, 4.801, 2.633], [7.427, 8.114, 7.626], [5.779, 6.798, 0.08], [2.374, 3.107, 3.182], [2.603, 6.792, 2.091], [1.105, 2.435, 7.444], [3.33, 5.186, 5.442], [2.819, 10.807, 9.508], [8.71, 4.826, 8.06], [9.739, 2.634, 3.034]], "O": [[3.886, 11.005, 0.339], [6.199, 3.054, 4.629], [0.237, 3.382, 1.79], [1.521, 9.869, 8.249], [1.765, 6.81, 5.646], [2.661, 8.773, 1.0], [6.773, 5.077, 0.947], [3.354, 9.005, 5.315], [5.136, 8.814, 0.002], [10.551, 0.019, 4.475], [8.288, 10.749, 0.28], [9.832, 5.666, 6.408], [1.116, 0.179, 10.739], [1.46, 5.792, 0.598], [8.237, 1.476, 5.613], [4.621, 9.68, 2.534], [1.69, 8.157, 3.39], [4.746, 0.843, 4.194], [0.818, 9.253, 5.709], [6.342, 1.551, 0.888], [6.714, 9.578, 8.808], [8.549, 3.216, 1.304], [7.67, 6.442, 3.53], [10.186, 3.231, 7.872], [2.851, 5.697, 9.346], [5.512, 6.189, 9.196], [2.713, 1.827, 8.646], [6.275, 8.448, 4.225], [10.577, 0.627, 7.545], [2.064, 0.121, 3.605], [1.716, 0.945, 6.048], [4.416, 3.922, 8.138], [1.269, 3.556, 10.027], [3.987, 3.253, 10.571], [4.51, 6.318, 1.613], [7.671, 1.128, 8.802], [6.271, 10.174, 6.05], [4.104, 10.259, 7.969], [5.246, 1.692, 6.672], [7.503, 7.893, 0.719], [4.06, 6.234, 7.013], [0.196, 5.684, 9.317], [4.455, 3.115, 2.472], [3.583, 3.093, 5.051], [2.472, 5.161, 3.469], [0.028, 7.678, 7.971], [10.803, 10.505, 1.908], [5.254, 5.878, 4.397], [1.676, 4.375, 6.816], [7.13, 6.766, 6.125], [9.814, 9.386, 9.294], [2.419, 1.921, 1.453], [10.242, 6.407, 3.02], [8.087, 3.823, 9.935], [5.154, 1.416, 9.315], [10.299, 8.263, 0.579], [8.907, 9.245, 3.327], [8.749, 0.878, 2.816], [8.944, 9.212, 6.608], [9.314, 5.726, 0.485], [0.601, 2.334, 4.172], [8.415, 6.717, 8.92], [10.004, 1.513, 10.686], [7.633, 3.543, 6.89], [8.692, 3.809, 4.383]], "Si": [[4.249, 5.536, 8.433], [9.716, 10.667, 3.125], [1.555, 5.143, 10.126], [0.997, 0.775, 4.592], [1.874, 8.3, 4.99], [4.903, 2.128, 5.169], [4.122, 9.522, 1.035], [8.195, 4.521, 0.399], [7.649, 2.996, 5.354], [4.112, 2.634, 9.064], [6.51, 6.895, 4.642]], "Sn": [[4.432, 1.895, 0.908], [10.755, 9.629, 7.402], [0.622, 6.01, 7.104], [8.963, 1.723, 7.464], [8.874, 7.523, 2.063], [4.922, 9.93, 4.469], [0.826, 2.136, 0.283], [10.082, 7.37, 9.801], [7.954, 1.711, 10.837], [10.245, 10.414, 10.951], [5.857, 0.164, 7.857]], "Zn": [[6.951, 9.546, 10.744], [7.906, 9.596, 5.062], [10.917, 5.261, 1.641], [9.278, 5.719, 4.595], [2.653, 10.35, 6.715], [1.634, 9.863, 2.286]]}}, "run_times": ["melt and quench on the learned potential PET-MAD-S 1.6 (with VASP's single points, to correct its pressure), 6 runs (103 atoms): 2,351 to 5,171 s each on 16 vCPUs (AMD EPYC, Intel Xeon).", "r²SCAN+rVV10 relaxation in VASP, 6 runs (103 atoms): 1,048 to 3,231 s each on 16 vCPUs (AMD EPYC, Intel Xeon).", "r²SCAN response to a field in VASP, 4 runs (103 atoms): 1,147 to 2,666 s each on 16 vCPUs (AMD EPYC, Intel Xeon).", "r²SCAN+rVV10 force constants in VASP, 4 runs (103 atoms): 1,266 to 1,568 s each on 16 vCPUs (AMD EPYC, Intel Xeon).", "r²SCAN+rVV10 elastic constants in VASP, 6 runs (103 atoms): 1,893 to 3,311 s each on 16 vCPUs (AMD EPYC, Intel Xeon).", "HSE06 levels in VASP, 4 runs (103 atoms): 300 to 370 s each on 16 vCPUs (AMD EPYC, Intel Xeon).", "r²SCAN optical spectrum in VASP, 4 runs (103 atoms): 1,220 to 2,668 s each on 16 vCPUs (AMD EPYC, Intel Xeon)."]}